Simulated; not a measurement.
{"fragment": "Rh", "formula": "Rh", "covered_by": "O*, 16 in the cell, or 15.0 a nm²", "face": "Rh(211)", "about": "Part of a network of reactions for the thermal atomic layer deposition of Rh on itself. The slab was cut from the crystal at rev-vdW-DF2's lattice (a = 3.811 Å), and is 8.4 Å thick, with its lowest 50% of atoms held. It has (111) terraces three atoms wide, between (100) steps. In rev-vdW-DF2's tests of this slab with Cl, CO and an adatom, a finer k-mesh than the energies' moved an energy of adsorption by up to 0.02 eV (1.3%), a wider cell (where the site was the same) by 0.006 eV (0.4%), and more held layers by 0.03 eV (1.7%), where the percentages are of those energies' mean size. The clean slab has no moment in rev-vdW-DF2, but r²SCAN+rVV10 has a magnetic state that is 2 meV an atom lower, which isn't used.", "method": "Plane-wave PAW DFT in our DFT code. rev-vdW-DF2 made the structures and vibrations, from starts that learned potentials proposed, and r²SCAN+rVV10, optB88-vdW and RPBE are single points on those structures. optB88-vdW is close kin to rev-vdW-DF2, so their agreement shows little. RPBE has no dispersion, so it binds large fragments too weakly, to the slab and to each other. A star marks what is adsorbed. Energies are electronic, with no zero-point energy unless they say so. PET-MAD ran with D3 dispersion. The slab is Rh72, with its lowest 36 atoms held, in a cell of 1.07 nm² by 22.5 Å, with a dipole correction. Its k-mesh is 2×2 shifted for structures and 3×3 for energies, which are extrapolated from a Gaussian smearing of 0.2 eV. Each energy had a search for lower electronic states. rev-vdW-DF2's also tested for a magnet, and the other methods have spin only where it found one. In a bond or a structure the slab's atoms are marked (s) and the layer's (l), and z is from the slab's highest atom under the layer alone. Atoms count as bonded within 1.22 times the sum of their covalent radii plus 0.1 Å, and hollows of different stacking aren't told apart. Wavenumbers are with the slab held still, so by the reduced mass the stretch of a bond to one of its atoms is too low, by up to about half where that atom is much the lighter. The layer is held still too, so the stretch of a heavy atom's bond to one of its light atoms can be several times too low. The layer's copies are spectators, and whatever the equation names is added to them. Every structure has that same count, which stay whole on the slab but are arranged anew, and its energy is taken against the layer alone, as its own search arranged it, which needn't be the lowest way. What is added can squeeze the spectators into the rest of a small cell, which can cost more than on a wide face at this coverage. Only a metal atom that is added, bare or in a complex, may bond to spectators, and not if one of its ligands is their like. Any other bond to one counts as another species, and so as another step. Whether such a layer would form, or last at a process's temperature, isn't tested here.", "the_layer_alone_in_rev-vdW-DF2": {"copies_by_their_bonds": {"O to 3 Rh": 10, "O to 2 Rh": 4, "O to 4 Rh": 2}}, "known_errors": ["Against 9 binding energies of H, O and small molecules on Ru, Rh and Ir, derived from measurements, the mean absolute error was 0.33 eV (29% of the mean size) in rev-vdW-DF2, 0.49 (43%) in r²SCAN+rVV10, 0.33 (29%) in optB88-vdW and 0.29 (25%) in RPBE. In rev-vdW-DF2, all of them were too strong. RPBE's error is mostly that of NH₃ and two alkanes, which it binds too weakly or not at all. In rev-vdW-DF2, 7 differences between them of over 0.2 eV (0.61 on average) were 25% off, and 100% had the right sign. So rev-vdW-DF2 missed our pass mark (0.2 eV and 25%, with differences under 50% off and 85% right in sign). Trends between faces are barely tested. No measured case had a halogen, a precursor or a large ligand, or was on Mo or a compound.", "That check is of clean faces. Among spectators only two values were checked, water's binding among O on Ru and CO's barrier to burning among O on Rh (with 0.44 of a layer, against the measured 0.5), and the mean absolute error was 0.18 eV (20% of the mean size) in rev-vdW-DF2, 0.33 (37%) in r²SCAN+rVV10, 0.18 (21%) in optB88-vdW and 0.27 (30%) in RPBE. These are too few for a pass.", "A lower arrangement may exist. A fragment that is no step's reactant has seldom had such a start.", "Of 161 random states and tops on covered faces, a search twice as long from another seed found one lower by over 0.1 eV for 29 (18%), by 1.12 eV at most, and only a higher one for 25. It found one for 1 of the 2 that had none.", "In 14 random cases with no spin in the narrower cells, VASP's r²SCAN+rVV10 gave the saddles' heights over their two ends within 0.008 eV of this program's on average (1.0% of their mean size), and 0.04 eV at worst."], "search": "The learned potential PET-MAD relaxed 124 starts, and then 64 changes to the lowest. Some were set aside, as two spectators came within bonding distance (8 starts); one of the slab's atoms left its site (5 starts). Another learned potential relaxed the lowest again. DFT relaxed 5 of the proposed structures.", "reaction": "Rh(solid) → Rh*", "its_energy_eV": {"covered": {"rev-vdW-DF2": 0.27, "r²SCAN+rVV10": 0.2, "optB88-vdW": 0.26, "RPBE": 0.21, "range": "0.07 eV, 30% of their mean size (0.07 eV without RPBE)", "signs": "agree"}, "clean": {"rev-vdW-DF2": 0.4, "r²SCAN+rVV10": 0.39, "optB88-vdW": 0.38, "RPBE": 0.34}}, "rise_from_the_clean_face_eV": {"rev-vdW-DF2": -0.14, "r²SCAN+rVV10": -0.19, "optB88-vdW": -0.12, "RPBE": -0.13, "range": "0.07 eV, 48% of their mean size (0.07 eV without RPBE)", "signs": "agree"}, "in_rev-vdW-DF2": {"bonded": "Rh to 4 Rh; Rh to a spectator's O (×3)", "bonded_on_the_clean_face": "Rh to 5 Rh", "bonds_to_the_slab_Å": {"Rh1–Rh(s)": [2.51, 2.59, 2.77, 2.79]}, "bader_charge_e": 0.82, "work_function_eV": {"the_layer_alone": 6.7, "with_it": 6.75}, "wavenumbers_cm-1": "123 172 272", "to_the_nearest_spectators_Å": ["Rh1–O(l) 1.93", "Rh1–O(l) 2.01", "Rh1–O(l) 2.01"], "structure_Å": "Rh1 0.00 0.00 0.41; Rh(s) -0.22 -0.28 -2.16; Rh(s) 0.12 2.25 -1.20; Rh(s) 2.21 0.55 -1.21; Rh(s) -1.43 -1.91 -0.38; O(l) 1.24 1.48 0.31; O(l) -1.91 -0.43 0.86; O(l) 0.09 -1.95 0.91"}, "notes_on_the_results": {"doubts": ["Rh*, with the layer, moves an atom of the slab by about 0.79 Å, so it doesn't simply lie on the face as that was cut."]}, "run_times": ["a search for a fragment's layers with the learned potential PET-MAD (97 atoms): 5,657 s on 16 vCPUs (AMD EPYC).", "anneals by molecular dynamics, and relaxations with a learned potential, and not DFT (88 atoms): 49 s on one shared H100.", "relaxations with a learned potential, and not DFT, 2 runs (88 to 89 atoms): 1 to 2 s each on one shared H100.", "rev-vdW-DF2 relaxation of a slab in our DFT code, 10 runs (88 to 89 atoms): 73 to 461 s each on 16 vCPUs (AMD EPYC, Intel Xeon).", "rev-vdW-DF2 single point on a slab in our DFT code, with a search for lower electronic states, 4 runs (88 to 89 atoms): 50 to 632 s each on 16 vCPUs (AMD EPYC, Intel Xeon).", "a search for a fragment's poses with the learned potential PET-MAD (73 atoms): 68 s on 16 vCPUs (Intel Xeon).", "a search for a fragment's poses among spectators with the learned potential PET-MAD (89 atoms): 488 s on 16 vCPUs (AMD EPYC).", "r²SCAN+rVV10 single point on a slab in our DFT code, with a search for lower electronic states, 2 runs (88 to 89 atoms): 181 to 255 s each on 16 vCPUs (AMD EPYC).", "optB88-vdW single point on a slab in our DFT code, with a search for lower electronic states, 2 runs (88 to 89 atoms): 55 to 56 s each on 16 vCPUs (AMD EPYC).", "RPBE single point on a slab in our DFT code, with a search for lower electronic states, 2 runs (88 to 89 atoms): 42 to 44 s each on 16 vCPUs (AMD EPYC).", "rev-vdW-DF2 force constants of an adsorbate by finite differences in our DFT code (89 atoms): 163 s on 16 vCPUs (Intel Xeon)."]}